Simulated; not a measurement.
{"formula": "CaHfSb2", "space_group": "R3m", "property": "relaxed structure and formation energy", "method": {"name": "r²SCAN+rVV10", "program": "dft"}, "notes": ["A learned potential took the relaxation's first steps, and DFT finished it. No distortion of lower symmetry was looked for, except any that an order of spins or orbitals brings, so the crystal may be unstable against one.", "The values with spin–orbit coupling rest on a further run, with no atom moved. All the others leave it out.", "The hull is built from a list of measured and predicted phases of these elements, in the same method. Most of those were relaxed by a learned potential and then loosely by DFT, which in a few left the potential's cell as it was.", "In our tests the cohesive energies of 22 transition metals missed by 0.4 eV per atom on average, and a compound carries its elements' errors in proportion.", "The states at the Fermi level are averaged over about 0.1 eV.", "A label such as Sb1 counts that element's sites, in the structure's order.", "The formation energy is relative to fcc Ca, hcp Hf and rhombohedral Sb."], "values": {"formation_energy_eV_per_atom": -0.851, "energy_above_hull_meV_per_atom": 60, "cohesive_energy_eV_per_atom": 4.47, "band_gap_eV": 0.0, "states_at_fermi_level_per_eV_per_atom": 0.23, "unenhanced_sommerfeld_coefficient_mJ_per_K2_per_mol_of_atoms": 0.54, "density_g_per_cm3": 6.85, "volume_Å3_per_atom": 28.01, "magnetic_order": "none", "formation_energy_with_spin_orbit_eV_per_atom": -0.854, "band_gap_with_spin_orbit_eV": 0.0, "states_at_fermi_level_with_spin_orbit_per_eV_per_atom": 0.23, "dimensions_of_bonding": 3, "is_polar": true, "nearest_neighbours_Å": {"Hf–Sb": 2.9, "Ca–Sb": 3.15}, "neighbours": {"Ca": "6 Sb (3 at 3.15 and 3 at 3.20 Å) [trigonal prism]", "Hf": "6 Sb (3 at 2.90 and 3 at 2.93 Å) [octahedron]", "Sb1": "3 Hf at 2.90 Å and 3 Ca at 3.15 Å", "Sb2": "3 Hf at 2.93 Å and 3 Ca at 3.20 Å"}, "shortest_distances_of_other_pairs_Å": {"Ca–Hf": 3.78}, "lowest_mixture_of_other_formulas": [{"formula": "Ca5Sb4", "space_group": "Cmce", "share_of_atoms": 0.45, "formation_energy_eV_per_atom": -1.19, "structure_is_by_analogy": true}, {"formula": "HfSb", "space_group": "Cmcm", "share_of_atoms": 0.375, "formation_energy_eV_per_atom": -0.651, "structure_is_from": "the Materials Project"}, {"formula": "Hf5Sb9", "space_group": "P4/n", "share_of_atoms": 0.175, "formation_energy_eV_per_atom": -0.523, "structure_is_from": "the Materials Project"}], "energy_above_that_mixture_meV_per_atom": 21}, "structure": {"cell": {"a": 4.177, "c": 22.249}, "sites": [["Ca", "3a", 0, 0, 0], ["Hf", "3a", 0, 0, 0.1698], ["Sb", "3a", 0, 0, 0.5755], ["Sb", "3a", 0, 0, 0.7613]], "relaxed_in": "r²SCAN+rVV10", "before_relaxation": {"source": "a calculated one from the Alexandria database", "space_group": "R3m", "cell": {"a": 4.212, "c": 22.314}, "sites": [["Ca", "3a", 0, 0, 0], ["Hf", "3a", 0, 0, 0.1699], ["Sb", "3a", 0, 0, 0.5755], ["Sb", "3a", 0, 0, 0.7615]]}}, "notes_on_the_results": {"notes": ["The crystal lies 60 meV per atom above another structure of this formula, one from Alexandria in space group R-3m. That structure has a formation energy of −0.911 eV per atom and 27.6 Å³ per atom, and is listed with 4 atoms in its primitive cell. On its own mesh of k-points, that structure's gap is zero in r²SCAN+rVV10.", "No moments survive from a start with parallel spins.", "Its electrons could fill whole bands, but these overlap the next by at least 0.84 eV."], "on_the_method": {"known_error": "On compounds with a large volume per atom in our tests, it missed measured formation enthalpies by 0.06 eV per atom and volumes by 1.7% on average. Its competing phases and elements may have used any of our builds. Put on one zero, their energies agreed within 0.13 meV per atom in nine of ten, but about one magnetic run in fifty ended in another state."}}, "run_times": {"relaxation_and_ground_state": ["The learned potential PET-MAD, first guess at the structure, which DFT may not use (4 atoms): 13 s on 4 vCPUs (AMD EPYC).", "r²SCAN+rVV10 single point, 3 runs (4 atoms): from 5 s (100 k-points, spin-polarised) to 9 s (338 k-points, spin-polarised, light settings) on 4 vCPUs (AMD EPYC), summing to 20 s.", "r²SCAN+rVV10 relaxation (4 atoms, 392 k-points, 5 steps): 12 s on 4 vCPUs (AMD EPYC).", "r²SCAN+rVV10 relaxation (4 atoms, 2,048 k-points, 3 steps): 7 s on 16 vCPUs (AMD EPYC).", "r²SCAN+rVV10 single point with band energies (4 atoms, 400 k-points, bands at 213 k-points): 20 s on 4 vCPUs (AMD EPYC).", "r²SCAN+rVV10 single point with density of states (4 atoms, 1,372 k-points): 16 s on 4 vCPUs (AMD EPYC).", "r²SCAN+rVV10+SOC single point with density of states (4 atoms, 1,372 k-points): 15 s on 16 vCPUs (AMD EPYC).", "Together these used 11 vCPU-minutes."]}}